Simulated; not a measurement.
{"material": "Hf0.5Zr0.5O2 with Sr on 6.25% of the cation sites and compensating vacancies on 3.12% of the O sites, stress-free", "series": ["Hf0.5Zr0.5O2 with n Sr on cation sites and n anion vacancies, in a cell of 32 formula units, stress-free: the number n changes", "Fluorite oxides with 2 Sr on cation sites and 2 anion vacancies, in a cell of 32 formula units, stress-free: the host changes", "Hf0.5Zr0.5O2 with 2 X on cation sites and 2 anion vacancies, in a cell of 32 formula units, stress-free: the element X changes"], "method": "Plane-wave PAW DFT in our DFT code, with static nuclei, in a neutral periodic cell of 32 formula units, Hf15Zr15Sr2O62. Structures were searched with the learned potential PET-MAD, which also proposed the steps, and relaxed on r²SCAN+rVV10's forces at the k-point (¼, ¼, ¼). Values in r²SCAN, PBEsol and LDA are each relaxed again in that functional, on its own lattice, and HSE06's are single points on the r²SCAN+rVV10 structures. Energies, gaps and charges are taken on four k-points that include Γ, after a search for lower electronic states, which also tries spin in the main method, and in the others if the gap is narrow. A gap is between the last filled and the first empty level there, a defect's included. The smooth cutoff is centred at 570 eV, or 510 eV in HSE06. The cell's edges are free and its angles held, but for the monoclinic phase's own. The polar phase's long axis is a, its polar and spacer layers alternate along b, and its polar axis is c. Space groups are those of the pure oxides. Each phase was tested for a plateau by relaxing its atoms further, towards 0.001 eV/Å, and then its cell if they moved, and any fall of over 0.5 meV per formula unit was kept. The cations are in one fixed quasi-random arrangement. Coordinations are Hoppe's effective ones, with their weighted bond lengths. PET-MAD tried each compensating vacancy or guest anion on each site in turn, separately in each stress-free phase. With several such vacancies that reaches only a few of their arrangements, so a phase's lowest one may lie several to tens of meV per formula unit under the one that is given. The search for the tetragonal phase leans against forms in which Hf and Zr lose their eighth bond, and of two searches for a sevenfold phase, one that keeps it whole is preferred to one that half collapses. Two cells' levels are lined up by the mean electrostatic potential at their O atoms. There is no vibrational, surface or interface energy.", "known_errors": ["The checks against measurements give mean differences, for r²SCAN+rVV10 unless another method is named. Our marks were set beforehand. A value's is in brackets, and changes between compositions or stresses have to be within 50% of their size, with 80% going the right way.", "The polar phase's lattice constants, against measured ones of HfO2 with Ce, Y or Zr and of ZrO2: 0.6% off on 16 values (mark 1%). This met our marks.", "The HSE06 gap, against a film of Hf0.5Zr0.5O2: 6% too high on 1 value (mark 10%). This met our marks.", "The tetragonal phase's energy over the monoclinic's at 0 K, against the heats of that change in hot HfO2 and ZrO2: 28% too high on 2 values (mark 30%); the change is 98% off. This missed our marks.", "Whether the dopants with which one lab found a high remanent polarisation (Y, La, Sr, Ba, Nd, Sm and Er) favour polar over monoclinic HfO2, at 6.25%, more than those with a low one (Al, Ga, In, Mg, Co and Ni): 42 of 42 pairs go the right way. This met our marks. The order within either group wasn't tested.", "Which way HfO2's phases move with more Y, Sr, Ba, Mg or Ce, against experiment: 5 of 6 go the right way. This met our marks. The wrong one is Mg's.", "Other dopants weren't checked, nor the effects of vacancies or strain.", "VASP's r²SCAN+rVV10 differs by 6% on 23 energies (of 36 meV per formula unit on average).", "In undoped crystals, on 33 energies (of 47 meV per formula unit on average), the differences from the RPA are 6% for r²SCAN+rVV10, 33% for r²SCAN, 13% for PBEsol, 35% for LDA and 50% for HSE06.", "A doped cell's stress-free phases are searched twice, the second time harder. So a lower form may remain.", "Another quasi-random arrangement of the dopants changed 84 energies between phases by 24% on average, and 28 meV per formula unit at most."], "doubts": ["Some of these results are doubtful; see the notes after them."], "energy_over_the_polar_phase_meV_per_formula_unit": {"monoclinic (P2₁/c)": {"r²SCAN+rVV10": -14.5, "r²SCAN": -29.2, "PBEsol": -30.4, "LDA": -18.1, "HSE06": -39.6, "methods_agree_on_the_sign": "yes"}, "antipolar orthorhombic (Pbca)": {"r²SCAN+rVV10": -22.9, "r²SCAN": -19.6, "PBEsol": -19.0, "LDA": -20.6, "HSE06": -16.6, "methods_agree_on_the_sign": "yes"}, "tetragonal (P4₂/nmc)": {"r²SCAN+rVV10": -21.5, "r²SCAN": -18.7, "PBEsol": -22.4, "LDA": -31.8, "HSE06": -22.3, "methods_agree_on_the_sign": "yes"}}, "lowest_of_these": {"r²SCAN+rVV10": "antipolar or tetragonal (within 2 meV)", "r²SCAN": "monoclinic", "PBEsol": "monoclinic", "LDA": "tetragonal", "HSE06": "monoclinic"}, "r²SCAN+rVV10_over_the_polar_phase_in_two_other_quasi_random_arrangements_searched_once_meV_per_formula_unit": [{"monoclinic": -16.6, "antipolar": -52.3, "tetragonal": -15.1, "Pbcn": 96.6}, {"monoclinic": -6.4, "antipolar": -17.4, "tetragonal": -27.0}], "changes": {"from": "Hf0.5Zr0.5O2, stress-free", "the monoclinic (P2₁/c) phase's energy over the polar phase's, in meV per formula unit": {"r²SCAN+rVV10": 24.4, "r²SCAN": 26.5, "PBEsol": 26.0, "LDA": 26.1, "HSE06": 26.0, "methods_agree_on_the_sign": "yes"}, "the antipolar orthorhombic (Pbca) phase's energy over the polar phase's, in meV per formula unit": {"r²SCAN+rVV10": -6.1, "r²SCAN": -6.6, "PBEsol": -5.0, "LDA": -4.7, "HSE06": -6.1, "methods_agree_on_the_sign": "yes"}, "the tetragonal (P4₂/nmc) phase's energy over the polar phase's, in meV per formula unit": {"r²SCAN+rVV10": -75.4, "r²SCAN": -75.1, "PBEsol": -72.9, "LDA": -71.0, "HSE06": -76.5, "methods_agree_on_the_sign": "yes"}, "the polar phase's gap, in eV": {"r²SCAN+rVV10": -0.57, "r²SCAN": -0.51, "PBEsol": -0.47, "LDA": -0.53, "HSE06": -0.6, "methods_agree_on_the_sign": "yes"}, "the polar phase's last filled and first empty levels, in eV": {"HSE06": [0.0, -0.6]}}, "phases": {"polar orthorhombic (Pca2₁)": {"search": "PET-MAD relaxed 267 starts, of which 216 kept this phase, and r²SCAN+rVV10 refined 12.", "r²SCAN+rVV10": {"a_b_c_A": [5.275, 5.046, 5.113], "volume_per_cation_site_A3": 34.02, "by_element": {"Sr": {"coordination": 6.2, "bond_A": 2.452, "bader_charge_e": 1.6}, "Hf": {"coordination": 6.6, "bond_A": 2.126, "bader_charge_e": 2.72}, "Zr": {"coordination": 6.4, "bond_A": 2.138, "bader_charge_e": 2.68}, "O": {"coordination": 3.3, "bond_A": 2.134, "bader_charge_e": -1.36}}, "mean_anion_shifts_from_fluorite_A": {"tetragonal_along_a": 0.344, "polar_along_c": 0.276, "antipolar_along_c": 0.275}, "rms_shift_from_the_pure_phase_A": 0.15}, "r²SCAN": {"a_b_c_A": [5.29, 5.058, 5.128]}, "PBEsol": {"a_b_c_A": [5.266, 5.04, 5.106]}, "LDA": {"a_b_c_A": [5.219, 5.002, 5.063]}, "gap_eV": {"r²SCAN+rVV10": 4.01, "r²SCAN": 4.07, "PBEsol": 3.56, "LDA": 3.52, "HSE06": 5.12}, "lowest_sites_found": [{"what": "anion vacancy", "bonded_sites": ["Hf", "Sr", "Zr"], "nearest_dopant_A": 2.0, "nearest_vacancy_A": 7.0}, {"what": "anion vacancy", "bonded_sites": ["Hf", "Sr", "Zr"], "nearest_dopant_A": 2.0, "nearest_vacancy_A": 7.0}]}, "monoclinic (P2₁/c)": {"search": "PET-MAD relaxed 171 starts, of which 171 kept this phase, and r²SCAN+rVV10 refined 12.", "r²SCAN+rVV10": {"a_b_c_A": [5.288, 5.113, 5.244], "angles_deg": [90.0, 90.0, 98.7], "volume_per_cation_site_A3": 35.04, "by_element": {"Sr": {"coordination": 5.6, "bond_A": 2.413, "bader_charge_e": 1.6}, "Hf": {"coordination": 6.6, "bond_A": 2.122, "bader_charge_e": 2.71}, "Zr": {"coordination": 6.5, "bond_A": 2.135, "bader_charge_e": 2.67}, "O": {"coordination": 3.3, "bond_A": 2.133, "bader_charge_e": -1.35}}}, "r²SCAN": {"a_b_c_A": [5.324, 5.14, 5.244], "angles_deg": [90.0, 90.0, 99.0]}, "PBEsol": {"a_b_c_A": [5.298, 5.12, 5.231], "angles_deg": [90.0, 90.0, 99.2]}, "LDA": {"a_b_c_A": [5.24, 5.072, 5.196], "angles_deg": [90.0, 90.0, 99.0]}, "gap_eV": {"r²SCAN+rVV10": 4.23, "r²SCAN": 4.27, "PBEsol": 3.73, "LDA": 3.69, "HSE06": 5.31}, "last_filled_and_first_empty_levels'_shifts_from_the_polar_phase_eV": {"HSE06": [0.0, 0.2]}, "lowest_sites_found": [{"what": "anion vacancy", "bonded_sites": ["Hf", "Sr", "Zr"], "nearest_dopant_A": 2.1, "nearest_vacancy_A": 7.5}, {"what": "anion vacancy", "bonded_sites": ["Hf", "Sr", "Zr"], "nearest_dopant_A": 2.1, "nearest_vacancy_A": 7.5}]}, "antipolar orthorhombic (Pbca)": {"search": "PET-MAD relaxed 171 starts, of which 171 kept this phase, and r²SCAN+rVV10 refined 7.", "r²SCAN+rVV10": {"a_b_c_A": [5.268, 5.015, 5.115], "volume_per_cation_site_A3": 33.78, "by_element": {"Sr": {"coordination": 6.0, "bond_A": 2.463, "bader_charge_e": 1.6}, "Hf": {"coordination": 6.6, "bond_A": 2.124, "bader_charge_e": 2.72}, "Zr": {"coordination": 6.5, "bond_A": 2.142, "bader_charge_e": 2.68}, "O": {"coordination": 3.3, "bond_A": 2.134, "bader_charge_e": -1.36}}}, "r²SCAN": {"a_b_c_A": [5.278, 5.031, 5.131]}, "PBEsol": {"a_b_c_A": [5.261, 5.01, 5.108]}, "LDA": {"a_b_c_A": [5.22, 4.968, 5.064]}, "gap_eV": {"r²SCAN+rVV10": 4.36, "r²SCAN": 4.39, "PBEsol": 3.84, "LDA": 3.82, "HSE06": 5.48}, "last_filled_and_first_empty_levels'_shifts_from_the_polar_phase_eV": {"HSE06": [-0.11, 0.25]}, "lowest_sites_found": [{"what": "anion vacancy", "bonded_sites": ["Hf", "Sr", "Zr"], "nearest_dopant_A": 2.0, "nearest_vacancy_A": 6.5}, {"what": "anion vacancy", "bonded_sites": ["Hf", "Hf", "Sr"], "nearest_dopant_A": 2.0, "nearest_vacancy_A": 6.5}]}, "tetragonal (P4₂/nmc)": {"search": "PET-MAD relaxed 219 starts, of which 195 kept this phase, and r²SCAN+rVV10 refined 18.", "r²SCAN+rVV10": {"a_b_c_A": [5.168, 5.121, 5.109], "volume_per_cation_site_A3": 33.8, "by_element": {"Sr": {"coordination": 6.9, "bond_A": 2.47, "bader_charge_e": 1.6}, "Hf": {"coordination": 6.6, "bond_A": 2.129, "bader_charge_e": 2.73}, "Zr": {"coordination": 6.8, "bond_A": 2.156, "bader_charge_e": 2.69}, "O": {"coordination": 3.4, "bond_A": 2.149, "bader_charge_e": -1.36}}, "rms_shift_from_the_pure_phase_A": 0.37, "share_of_Hf_and_Zr_with_eight_bonds_of_those_that_vacancies_allow": 0.44}, "r²SCAN": {"a_b_c_A": [5.186, 5.132, 5.121]}, "PBEsol": {"a_b_c_A": [5.159, 5.114, 5.101]}, "LDA": {"a_b_c_A": [5.11, 5.072, 5.06]}, "gap_eV": {"r²SCAN+rVV10": 4.43, "r²SCAN": 4.43, "PBEsol": 3.93, "LDA": 3.93, "HSE06": 5.58}, "last_filled_and_first_empty_levels'_shifts_from_the_polar_phase_eV": {"HSE06": [-0.04, 0.42]}, "lowest_sites_found": [{"what": "anion vacancy", "bonded_sites": ["Hf", "Sr", "Zr", "Zr"], "nearest_dopant_A": 2.1, "nearest_vacancy_A": 3.3}, {"what": "anion vacancy", "bonded_sites": ["Hf", "Hf", "Sr", "Zr"], "nearest_dopant_A": 2.1, "nearest_vacancy_A": 3.3}]}, "non-polar orthorhombic (Pbcn)": {"search": "PET-MAD relaxed 411 starts, of which 88 kept this phase, and r²SCAN+rVV10 refined 15.", "not_found": "In r²SCAN+rVV10 it relaxed to a structure nearer to the tetragonal phase. It ended 0.39 Å rms from the pure tetragonal phase, with 3 atoms over 0.7 Å from its sites, and 19% of the way to the antipolar phase. That end lies at -2.5 meV per formula unit from the polar phase."}}, "r²SCAN+rVV10_structure_of_the_polar_phase": {"cell_A": [[10.549, 0.0, 0.0], [0.0, 10.091, 0.0], [0.0, 0.0, 10.226]], "fractional_positions": {"Sr": "0.0004 0.9877 0.0018; 0.2498 0.4899 0.2471", "Hf": "0.0181 0.0121 0.4973; 0.9804 0.2446 0.7507; 0.0197 0.5079 0.4987; 0.9895 0.7399 0.2562; 0.2655 0.2399 0.5057; 0.2690 0.7429 0.4969; 0.5004 0.2361 0.2614; 0.4847 0.2431 0.7516; 0.5087 0.5093 0.9967; 0.5142 0.5139 0.4978; 0.4831 0.7453 0.2505; 0.7353 0.0131 0.7484; 0.7639 0.2459 0.0000; 0.7692 0.2429 0.5014; 0.7471 0.7372 0.0118", "Zr": "0.9827 0.2457 0.2487; 0.0128 0.5178 0.0033; 0.9901 0.7335 0.7314; 0.2334 0.0158 0.2550; 0.2331 0.0064 0.7453; 0.2556 0.2333 0.9811; 0.2338 0.5085 0.7498; 0.2673 0.7450 0.9992; 0.5145 0.0131 0.0034; 0.5181 0.0087 0.5023; 0.4841 0.7430 0.7488; 0.7433 0.0111 0.2461; 0.7348 0.5110 0.2564; 0.7320 0.5093 0.7523; 0.7656 0.7461 0.5026", "O": "0.1439 0.1606 0.1318; 0.1182 0.1533 0.3780; 0.1305 0.1455 0.6233; 0.1200 0.1555 0.8653; 0.0485 0.4134 0.1745; 0.1771 0.4055 0.4570; 0.0617 0.4168 0.6899; 0.1873 0.4188 0.9463; 0.1191 0.6711 0.1152; 0.1175 0.6493 0.3796; 0.1355 0.6459 0.6211; 0.1132 0.6466 0.8683; 0.0705 0.9174 0.2211; 0.1911 0.9206 0.4474; 0.0614 0.9127 0.6854; 0.1933 0.9049 0.9170; 0.3870 0.1395 0.1250; 0.3727 0.1123 0.3750; 0.3869 0.1094 0.6249; 0.3679 0.1020 0.8721; 0.4218 0.3507 0.4169; 0.3149 0.3366 0.6864; 0.4270 0.3434 0.9263; 0.3922 0.6240 0.1160; 0.3789 0.6195 0.3802; 0.3817 0.6041 0.6248; 0.3648 0.6090 0.8723; 0.3264 0.8588 0.1721; 0.4333 0.8505 0.4240; 0.3207 0.8405 0.6750; 0.4445 0.8448 0.9258; 0.6353 0.1449 0.1278; 0.6245 0.1434 0.3788; 0.6349 0.1495 0.6276; 0.6121 0.1447 0.8785; 0.5348 0.4093 0.1759; 0.6730 0.4051 0.4268; 0.5652 0.4123 0.6801; 0.6788 0.4146 0.9306; 0.6296 0.6384 0.1311; 0.6183 0.6487 0.3778; 0.6334 0.6441 0.6273; 0.6127 0.6455 0.8784; 0.5791 0.9057 0.1732; 0.6865 0.9104 0.4256; 0.5712 0.9103 0.6773; 0.7028 0.9133 0.9290; 0.8758 0.1231 0.1297; 0.8698 0.1060 0.3778; 0.8842 0.1084 0.6229; 0.8559 0.1233 0.8665; 0.8014 0.3460 0.1790; 0.9260 0.3468 0.4272; 0.8139 0.3450 0.6751; 0.9241 0.3567 0.9223; 0.8742 0.6091 0.1266; 0.8663 0.6093 0.3756; 0.8825 0.6020 0.6244; 0.8675 0.6481 0.8797; 0.8344 0.8515 0.1593; 0.9345 0.8394 0.4393; 0.8201 0.8439 0.6843"}}, "notes_on_the_results": {"doubts": ["The cell that is listed as tetragonal is so only on average. It has distorted with the cell's own period, and only 44% of the Hf and Zr that could have eight bonds keep them. An undistorted tetragonal phase would lie higher."]}, "run_times": ["one phase's search with PET-MAD, and its r²SCAN+rVV10 relaxations in our DFT code, 11 runs (94 atoms): 870 to 1,881 s each on 4 vCPUs (AMD EPYC).", "one phase's search with PET-MAD, and its r²SCAN+rVV10 relaxations in our DFT code, 9 runs (94 atoms): 1,057 to 6,444 s each on 8 vCPUs (AMD EPYC, Intel Xeon).", "tighter r²SCAN+rVV10 relaxations of the phases in our DFT code, 13 runs (94 atoms): 48 to 322 s each on 8 vCPUs (AMD EPYC, Intel Xeon).", "r²SCAN+rVV10 single points in our DFT code, with a search for lower electronic states and Bader charges (94 atoms): 834 s on 16 vCPUs (AMD EPYC).", "the phases, bands and saddle relaxed again in r²SCAN, in our DFT code, with steps from PET-MAD (94 atoms): 1,318 s on 8 vCPUs (AMD EPYC).", "tighter r²SCAN relaxations of the phases in our DFT code (94 atoms): 267 s on 8 vCPUs (Intel Xeon).", "r²SCAN single points in our DFT code, with a search for lower electronic states (94 atoms): 365 s on 16 vCPUs (Intel Xeon).", "the phases, bands and saddle relaxed again in PBEsol, in our DFT code, with steps from PET-MAD (94 atoms): 1,046 s on 8 vCPUs (AMD EPYC).", "tighter PBEsol relaxations of the phases in our DFT code (94 atoms): 325 s on 8 vCPUs (Intel Xeon).", "PBEsol single points in our DFT code, with a search for lower electronic states (94 atoms): 93 s on 16 vCPUs (AMD EPYC).", "the phases, bands and saddle relaxed again in LDA, in our DFT code, with steps from PET-MAD (94 atoms): 859 s on 8 vCPUs (AMD EPYC).", "tighter LDA relaxations of the phases in our DFT code (94 atoms): 156 s on 8 vCPUs (AMD EPYC).", "LDA single points in our DFT code, with a search for lower electronic states (94 atoms): 72 s on 16 vCPUs (AMD EPYC).", "HSE06 single points in our DFT code, with a search for lower electronic states (94 atoms): 67 s on one H200.", "r²SCAN+rVV10 single points in our DFT code, with a search for lower electronic states, 2 runs (94 atoms): 81 to 149 s each on 16 vCPUs (AMD EPYC).", "HSE06 single points in our DFT code, with a search for lower electronic states (94 atoms): 15 s on one H100."]}